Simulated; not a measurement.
{"formula": "SrAu2In2", "space_group": "Pnma", "property": "Bader charges", "method": {"name": "r²SCAN, with Bader's analysis of the density", "program": "our DFT code", "known_error": "In our tests on over 100 crystals, our DFT code's and VASP's mean charges of an element differed by 0.01 e in the median, and by about 0.3 e at most, in perchlorates, where our DFT code's match a calculation with all the electrons."}, "notes": ["Sites are numbered by element in the order of the structure's list, and are given only where an element's atoms differ by 0.05 e or more.", "A Bader charge is not an oxidation state: in a salt it's usually smaller, and in an alloy it also counts how the atoms share the space.", "Our own script averages the atoms' charges, and gives any maximum of the density on a bond between two like atoms of a non-metal or metalloid to those atoms.", "Electrons between the atoms, as in an electride, count as an atom's unless the density has a maximum there.", "The values leave out spin–orbit coupling."], "caution": "The crystal's structure or ground state is in some doubt; see the notes after the results.", "values": {"mean_charges_e": {"Sr": 1.46, "Au": -1.1, "In": 0.37}, "charges_of_unlike_sites_e": {"Au1": -0.97, "Au2": -1.22, "In1": 0.34, "In2": 0.4}, "mean_basin_volumes_Å3": {"Sr": 20.1, "Au": 29.4, "In": 22.6}}, "structure": {"cell": {"a": 8.627, "b": 4.651, "c": 12.363}, "sites": [["Sr", "4c", 0.2123, 0.25, 0.1674], ["Au", "4c", 0.4063, 0.25, 0.4831], ["Au", "4c", 0.4858, 0.25, 0.8312], ["In", "4c", 0.0958, 0.25, 0.4477], ["In", "4c", 0.1496, 0.25, 0.86]], "relaxed_in": "r²SCAN", "starting_structure": "a measured one from the Crystallography Open Database"}, "ground_state": {"method": "r²SCAN", "program": "our DFT code", "energy_above_hull_meV_per_atom": 0, "magnetic_order": "none"}, "notes_on_the_results": {"notes": ["The remaining notes are on the crystal's structure and ground state.", "Learned potentials relaxed some other structures of this formula and put them higher, and DFT didn't calculate them, so one may still be lower."]}, "run_times": {"this_property": ["Our DFT code, r²SCAN single point with Bader charges (20 atoms, 180 k-points): 26 s on 16 vCPUs (AMD EPYC)."]}}